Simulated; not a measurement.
{"formula": "Pt5Cu4Al", "space_group": "P4/mmm", "property": "Bader charges", "method": {"name": "r²SCAN, with Bader's analysis of the density", "program": "our DFT code", "known_error": "In our tests on over 100 crystals, our DFT code's and VASP's mean charges of an element differed by 0.01 e in the median, and by about 0.3 e at most, in perchlorates, where our DFT code's match a calculation with all the electrons."}, "notes": ["Sites are numbered by element in the order of the structure's list, and are given only where an element's atoms differ by 0.05 e or more.", "A Bader charge is not an oxidation state: in a salt it's usually smaller, and in an alloy it also counts how the atoms share the space.", "Our own script averages the atoms' charges, and gives any maximum of the density on a bond between two like atoms of a non-metal or metalloid to those atoms.", "Electrons between the atoms, as in an electride, count as an atom's unless the density has a maximum there.", "The values leave out spin–orbit coupling."], "structure": {"cell": {"a": 3.04, "c": 14.63}, "sites": [["Pt", "1a", 0, 0, 0], ["Pt", "2g", 0, 0, 0.1994], ["Pt", "2g", 0, 0, 0.4008], ["Cu", "2h", 0.5, 0.5, 0.0992], ["Cu", "2h", 0.5, 0.5, 0.2957], ["Al", "1d", 0.5, 0.5, 0.5]], "relaxed_in": "r²SCAN", "starting_structure": "a calculated one from the Alexandria database"}, "values": {"mean_charges_e": {"Pt": -0.76, "Cu": 0.39, "Al": 2.25}, "charges_of_unlike_sites_e": {"Pt1": -0.42, "Pt2": -0.43, "Pt3": -1.26}, "mean_basin_volumes_Å3": {"Pt": 18.2, "Cu": 9.9, "Al": 4.5}}, "ground_state": {"method": "r²SCAN", "program": "our DFT code", "energy_above_hull_meV_per_atom": 48, "magnetic_order": "none"}, "run_times": {"this_property": ["Our DFT code, r²SCAN single point with Bader charges (10 atoms, 676 k-points): 27 s on 4 vCPUs (AMD EPYC)."]}}